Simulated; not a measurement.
{"formula": "C13H9FN4O4", "space_group": "P-1", "property": "electric field gradients and quadrupole couplings", "method": {"name": "r²SCAN+rVV10", "program": "dft", "known_error": "In our tests on 74 crystals, 83 quadrupole couplings of various elements lay typically 10% from the measured ones, and within 25% four times in five, though small ones can be far off."}, "notes": ["The gradients are for atoms at rest. Vzz is the tensor's principal value of largest size. A coupling is the size of eQVzz/h, for the isotope's tabulated quadrupole moment Q (Stone, IAEA, INDC(NDS)-0833, 2021). A site's number counts its element's sites in the structure's order.", "Our tests had no ²H, and no ¹⁴N in a molecule. Where water or a CH₃, NH₃ or NH₄ group turns, a measured coupling is an average, and can be far smaller."], "caution": "Some of these results are doubtful; see the notes after them.", "values": {"sites": {"C1": {"Vzz_1e21_V_per_m2": 3.35, "asymmetry": 0.09}, "C2": {"Vzz_1e21_V_per_m2": 2.35, "asymmetry": 0.71}, "C3": {"Vzz_1e21_V_per_m2": 2.46, "asymmetry": 0.28}, "C4": {"Vzz_1e21_V_per_m2": -2.54, "asymmetry": 0.83}, "C5": {"Vzz_1e21_V_per_m2": 3.59, "asymmetry": 0.27}, "C6": {"Vzz_1e21_V_per_m2": 2.87, "asymmetry": 0.08}, "C7": {"Vzz_1e21_V_per_m2": -4.42, "asymmetry": 0.87}, "C8": {"Vzz_1e21_V_per_m2": 2.67, "asymmetry": 0.39}, "C9": {"Vzz_1e21_V_per_m2": 2.54, "asymmetry": 0.95}, "C10": {"Vzz_1e21_V_per_m2": 3.37, "asymmetry": 0.29}, "C11": {"Vzz_1e21_V_per_m2": 1.87, "asymmetry": 0.51}, "C12": {"Vzz_1e21_V_per_m2": 3.49, "asymmetry": 0.26}, "C13": {"Vzz_1e21_V_per_m2": 2.68, "asymmetry": 0.45}, "H1": {"Vzz_1e21_V_per_m2": 2.87, "asymmetry": 0.07, "isotope": "2H", "quadrupole_coupling_size_MHz": 0.198, "highest_NQR_line_MHz": 0.152}, "H2": {"Vzz_1e21_V_per_m2": 3.12, "asymmetry": 0.17, "isotope": "2H", "quadrupole_coupling_size_MHz": 0.216, "highest_NQR_line_MHz": 0.171}, "H3": {"Vzz_1e21_V_per_m2": 2.88, "asymmetry": 0.04, "isotope": "2H", "quadrupole_coupling_size_MHz": 0.199, "highest_NQR_line_MHz": 0.151}, "H4": {"Vzz_1e21_V_per_m2": 2.84, "asymmetry": 0.05, "isotope": "2H", "quadrupole_coupling_size_MHz": 0.197, "highest_NQR_line_MHz": 0.15}, "H5": {"Vzz_1e21_V_per_m2": 2.85, "asymmetry": 0.06, "isotope": "2H", "quadrupole_coupling_size_MHz": 0.197, "highest_NQR_line_MHz": 0.151}, "H6": {"Vzz_1e21_V_per_m2": 2.85, "asymmetry": 0.06, "isotope": "2H", "quadrupole_coupling_size_MHz": 0.197, "highest_NQR_line_MHz": 0.151}, "H7": {"Vzz_1e21_V_per_m2": 2.57, "asymmetry": 0.07, "isotope": "2H", "quadrupole_coupling_size_MHz": 0.178, "highest_NQR_line_MHz": 0.137}, "H8": {"Vzz_1e21_V_per_m2": 2.85, "asymmetry": 0.04, "isotope": "2H", "quadrupole_coupling_size_MHz": 0.197, "highest_NQR_line_MHz": 0.15}, "H9": {"Vzz_1e21_V_per_m2": 2.89, "asymmetry": 0.02, "isotope": "2H", "quadrupole_coupling_size_MHz": 0.199, "highest_NQR_line_MHz": 0.151}, "O1": {"Vzz_1e21_V_per_m2": -20.9, "asymmetry": 0.86, "isotope": "17O", "quadrupole_coupling_size_MHz": 12.9, "highest_NQR_line_MHz": 3.5}, "O2": {"Vzz_1e21_V_per_m2": -21.6, "asymmetry": 0.77, "isotope": "17O", "quadrupole_coupling_size_MHz": 13.4, "highest_NQR_line_MHz": 3.67}, "O3": {"Vzz_1e21_V_per_m2": -22.1, "asymmetry": 0.7, "isotope": "17O", "quadrupole_coupling_size_MHz": 13.7, "highest_NQR_line_MHz": 3.8}, "O4": {"Vzz_1e21_V_per_m2": -21.3, "asymmetry": 0.76, "isotope": "17O", "quadrupole_coupling_size_MHz": 13.2, "highest_NQR_line_MHz": 3.63}, "N1": {"Vzz_1e21_V_per_m2": -7.54, "asymmetry": 0.69, "Vzz_axis": "at 89° to the line to its nearest atom, an H", "isotope": "14N", "quadrupole_coupling_size_MHz": 3.72, "highest_NQR_line_MHz": 3.43}, "N2": {"Vzz_1e21_V_per_m2": -1.85, "asymmetry": 0.66, "Vzz_axis": "at 58° to its shortest bond (to O)", "isotope": "14N", "quadrupole_coupling_size_MHz": 0.914, "highest_NQR_line_MHz": 0.836}, "N3": {"Vzz_1e21_V_per_m2": -11.1, "asymmetry": 0.38, "Vzz_axis": "at 43° to its shortest bond (to C)", "isotope": "14N", "quadrupole_coupling_size_MHz": 5.5, "highest_NQR_line_MHz": 4.65}, "N4": {"Vzz_1e21_V_per_m2": -2.15, "asymmetry": 0.33, "Vzz_axis": "at 61° to its shortest bond (to O)", "isotope": "14N", "quadrupole_coupling_size_MHz": 1.06, "highest_NQR_line_MHz": 0.884}, "F": {"Vzz_1e21_V_per_m2": 27.1, "asymmetry": 0.19}}}, "structure": {"cell": {"a": 7.025, "b": 8.008, "c": 11.445, "alpha": 86.27, "beta": 79.35, "gamma": 71.89}, "sites": [["C", "2i", 0.0125, 0.2461, 0.2401], ["C", "2i", 0.0098, 0.6966, 0.155], ["C", "2i", 0.0144, 0.6491, 0.6624], ["C", "2i", 0.033, 0.2088, 0.7377], ["C", "2i", 0.1383, 0.2912, 0.9102], ["C", "2i", 0.1484, 0.7362, 0.8202], ["C", "2i", 0.203, 0.528, 0.6278], ["C", "2i", 0.2341, 0.0922, 0.7055], ["C", "2i", 0.3362, 0.1807, 0.8732], ["C", "2i", 0.3354, 0.614, 0.7835], ["C", "2i", 0.3679, 0.5059, 0.6854], ["C", "2i", 0.3833, 0.0788, 0.7734], ["C", "2i", 0.4373, 0.6244, 0.3537], ["H", "2i", 0.108, 0.3409, 0.3853], ["H", "2i", 0.0854, 0.8367, 0.4042], ["H", "2i", 0.1056, 0.3646, 0.9913], ["H", "2i", 0.1282, 0.8187, 0.8958], ["H", "2i", 0.1588, 0.1511, 0.2103], ["H", "2i", 0.163, 0.6122, 0.127], ["H", "2i", 0.4159, 0.6994, 0.4341], ["H", "2i", 0.4603, 0.6011, 0.8297], ["H", "2i", 0.4655, 1.0089, 0.255], ["O", "2i", 0.1737, 0.0053, 0.5318], ["O", "2i", 0.3366, 0.9257, 0.0888], ["O", "2i", 0.448, 0.286, 0.02], ["O", "2i", 0.4624, 0.8719, 0.5867], ["N", "2i", 0.1153, 0.7665, 0.328], ["N", "2i", 0.2947, 0.9832, 0.6022], ["N", "2i", 0.2973, 0.6475, 0.2905], ["N", "2i", 0.4924, 0.1798, 0.9389], ["F", "2i", 0.2281, 0.4234, 0.5345]], "relaxed_in": "r²SCAN+rVV10", "starting_structure": "a measured one from the Crystallography Open Database"}, "ground_state": {"method": "r²SCAN+rVV10", "program": "dft", "energy_above_hull_meV_per_atom": 477, "magnetic_order": "none"}, "notes_on_the_results": {"notes": ["By Löwdin's projections, N1's p orbital along the axis of Vzz holds 1.54 electrons, and the two across it 1.18 each on average; N3's p orbital along the axis of Vzz holds 1.58 electrons, and the two across it 1.09 each on average; N4's p orbital along the axis of Vzz holds 1.12 electrons, and the two across it 1.06 each on average. These counts move charge from anions to cations, so they compare only between sites with like neighbours, and to about 0.03 electron. In our tests such counts followed large changes of a gradient, but not always those of about 10%.", "Where the asymmetry is near 1, Vzz's sign and axis say little.", "The remaining notes are on the crystal's structure and ground state.", "Its volume ends 6% smaller than in the measured structure from which it began. The calculation leaves out thermal and zero-point expansion.", "In our tests on crystals of molecules, so narrow a gap in r²SCAN+rVV10 was typically 25 to 40% narrower than HSE06's, which may itself be too narrow."]}, "run_times": {"this_property": ["r²SCAN+rVV10 single point with electric field gradients (62 atoms, 80 k-points): 53 s on 16 vCPUs (Intel Xeon).", "r²SCAN+rVV10 single point (62 atoms, 80 k-points): 89 s on 16 vCPUs (Intel Xeon).", "Together these used 38 vCPU-minutes."]}}